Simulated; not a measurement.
{"step": "Si• + H₂S → Si–SH + H", "site": "a dangling bond on Si, backed by three Si", "place": "0.6 Å into the Si from interface 1, the upper (001) face of Si under HfSiO₄", "stack": "HfSiO₄ on Si(001)", "series": ["a molecule that passivates one dangling bond and frees an H atom (at H114, a dangling bond on Si, backed by three Si) in a stack of HfSiO₄ on Si(001), by the molecule", "the step X• + H₂S → X–SH + H (X is the site's own atom), at the dangling bonds in a stack of HfSiO₄ on Si(001)"], "model": "The clean cell has 234 atoms and is 10.9 × 10.9 Å in the plane. It repeats 17 Å of Si and 16 Å of amorphous HfSiO₄, with no vacuum. The cell is a periodic stack of 17 Å of Si(001), at its own r²SCAN lattice in the plane, and 16 Å of amorphous HfSiO₄, of about 5.5 g/cm³. The channel's two faces have 24 Si–O and 4 Si–H bonds, and 2 Si–Si between their own atoms. The film has just enough oxygen to close every shell. The learned potentials NEP89 and PET-MAD melted the film and cooled it over about 160 ps, with restraints that kept the faces' chosen bonds, the layers and a small dipole, and kept it from crystallising. It was chosen from several such quenches for a clean gap and a weak field in the channel, in r²SCAN. r²SCAN made and undid 24 defects in it, to let it settle, and relaxed its atoms and its period. A real interface has many local structures, and this is only one model.", "method": "Plane-wave PAW DFT in our DFT code, with waves that fade out about a cutoff of 510 eV and end at 561, the one k-point (¼, ¼, ¼) and 0.01 eV of Gaussian smearing. A model of springs sketched routes for this step, with its possible partners and the sides from which they meet. A learned potential followed those, and proposed 4 routes. The meta-GGA r²SCAN took a single point at each one's top, and relaxed the ends of each, with all atoms free in a fixed lattice. It ran a climbing-image nudged elastic band of five inner images on 2 of them, and the one with about the lowest top is given, with a preference for the named bonds and for low ends. The screened hybrid HSE06 then relaxed that route's ends and band again. The values in the double range-separated hybrid HISS and the long-range corrected hybrid LC-ωPBE are single points on HSE06's structures. The values in r²SCAN+rVV10 and the GGA RPBE are single points on r²SCAN's structures. The periodic images of each stage's fitted dipole are removed by this study's own model of layered dielectrics. Every functional's start, top and end were solved with a search for lower electronic states. This is one step at one site of one model, and another mechanism can be lower. The energies have no vibrations, tunnelling or temperature.", "known_errors": "Against 10 measured activation energies of H₂'s reaction with dangling bonds and of the H's loss, with zero-point terms, HSE06 was 0.35 eV off on average (16% of their size). That missed our marks, but beat predicting no change between like cases. The others' mean misses were: HISS 0.36 eV (17%), r²SCAN 0.39 eV (18%). At the Si and Ge of a channel, its barriers counted from H₂ in the gas were on average 0.33 eV too low (21%), and its energies to free an H atom 0.48 eV too high (18%). Some of the measured barriers count from H₂ dissolved in the oxide, which could move that first error by 0.1 eV (6%) either way. Those are all in Si, SiGe, SiC or SiO₂, and no other material's, passivant's or step's energy was checked. In 162 cases drawn at random, a wider search from another seed found a top over 0.1 eV lower in r²SCAN for 11, by up to 1.05 eV (65% of its barrier). In 124 cases, VASP's r²SCAN barrier on the same structures differed by 0.01 eV on average (0.9%). A site alone was relaxed once from the clean stack's structure, with no search for lower forms. ", "notes": ["In HSE06 and r²SCAN the H that is given off ends bonded to Si90, and not as a free atom.", "In HSE06 and r²SCAN the program warned that an end may lie above its minimum, which would make the barrier from it too low.", "In HSE06 the path passes a well of at least 0.42 eV, so it is more than one step, and only one of its tops was climbed.", "In HSE06 the path dips at least 0.27 eV under its start on that side of the top, so the barrier from that dip is higher.", "In r²SCAN the path passes a well of at least 0.44 eV, so it is more than one step, and only one of its tops was climbed.", "In r²SCAN the path dips at least 0.33 eV under its start on that side of the top, so the barrier from that dip is higher."], "conventions": "The reaction energy is the end's less the start's. Each is this route's own local minimum, with the reactants or the products side by side, and their lowest form can lie well under it. Atoms keep their numbers in the clean stack, but for added ones and the site's own H, which follow those, and z runs across the layers. Each near atom is given in one periodic image, so a bond may cross the cell's edge. An IAO charge is an atom's charge in our DFT code's intrinsic atomic orbitals.", "bonds_in_HSE06": {"broken": ["S235–H237"], "formed": ["Si90–H237", "Si103–S235"]}, "barrier_eV": {"HSE06": 0.66, "HISS": 0.78, "LC-ωPBE": 0.84, "r²SCAN": 0.57, "r²SCAN+rVV10": 0.57, "RPBE": 0.45}, "reverse_barrier_eV": {"HSE06": 0.37, "HISS": 0.39, "LC-ωPBE": 0.43, "r²SCAN": 0.37, "r²SCAN+rVV10": 0.37, "RPBE": 0.33}, "reaction_energy_eV": {"HSE06": 0.29, "HISS": 0.38, "LC-ωPBE": 0.41, "r²SCAN": 0.2, "r²SCAN+rVV10": 0.2, "RPBE": 0.12}, "eV over the neutral dangling bond alone and H₂S in the gas": {"start": {"HSE06": 0.65, "HISS": 0.55, "LC-ωPBE": 0.6, "r²SCAN": 0.39, "r²SCAN+rVV10": 0.02, "RPBE": 1.39}, "top": {"HSE06": 1.31, "HISS": 1.32, "LC-ωPBE": 1.44, "r²SCAN": 0.97, "r²SCAN+rVV10": 0.59, "RPBE": 1.84}, "end": {"HSE06": 0.93, "HISS": 0.93, "LC-ωPBE": 1.01, "r²SCAN": 0.6, "r²SCAN+rVV10": 0.22, "RPBE": 1.51}}, "agreement_of_the_functionals": {"spread_of_the_barrier": "0.39 eV, or 59% of HSE06's barrier", "all_give_the_reaction_energy_one_sign": true}, "paths": {"HSE06": {"distance_along_it_angstrom": [0.0, 1.35, 2.47, 4.01, 5.6, 6.74, 7.76], "uncorrected_energy_eV": [0.0, 0.15, -0.27, -0.26, 0.2, 0.66, 0.29], "lengths_angstrom": {"Si90–H237": [6.07, 5.31, 4.8, 3.65, 3.25, 2.1, 1.61], "Si103–S235": [2.94, 2.93, 2.23, 2.2, 2.16, 2.14, 2.15], "S235–H237": [1.34, 2.23, 2.77, 2.78, 2.8, 3.7, 4.15]}}, "r²SCAN": {"distance_along_it_angstrom": [0.0, 1.34, 2.66, 3.79, 5.17, 6.25, 7.23], "uncorrected_energy_eV": [0.0, 0.11, -0.33, -0.24, 0.12, 0.58, 0.21], "lengths_angstrom": {"Si90–H237": [6.1, 5.35, 4.46, 3.64, 3.21, 2.09, 1.6], "Si103–S235": [2.94, 2.89, 2.26, 2.21, 2.17, 2.15, 2.15], "S235–H237": [1.34, 2.19, 2.74, 2.72, 2.84, 3.71, 4.16]}}}, "hydrogen's_vibrations_in_r²SCAN": {"moving_atoms_with_all_others_held": ["H237"], "harmonic_modes_per_cm": {"start": [516, 823, 2656], "top": ["786i", 339, 554], "end": [418, 610, 1481]}, "zero_point_energy_to_add_eV": {"barrier": {"H": -0.192, "D": -0.136}, "reverse_barrier": {"H": -0.1, "D": -0.071}, "reaction_energy": {"H": -0.092, "D": -0.065}}}, "rates": {"about": "Estimates as (kT/h) exp(−barrier/kT), with any zero-point term above, and with no entropy or tunnelling. They are for atoms that already lie as at that end, so the supply of a reactant isn't in them. A barrier under 0.15 eV has none, nor has a path with no top between its ends, or an end that is held or that lies over a dip. The isotope ratio is from the harmonic partition functions of the modes above. An error of 0.1 eV is a factor of 18 at 125 °C, and of 6 at 400 °C.", "reverse at 125 °C": {"log10_per_second": {"HSE06": 9.5, "HISS": 9.2, "LC-ωPBE": 8.7, "r²SCAN": 9.5, "r²SCAN+rVV10": 9.5, "RPBE": 10.0}, "spread_in_decades": 1.3, "rate_over_that_with_D_for_every_moving_H": 2.3}, "reverse at 400 °C": {"log10_per_second": {"HSE06": 11.1, "HISS": 11.0, "LC-ωPBE": 10.7, "r²SCAN": 11.1, "r²SCAN+rVV10": 11.1, "RPBE": 11.4}, "spread_in_decades": 0.7, "rate_over_that_with_D_for_every_moving_H": 1.7}}, "electrons_in_HSE06": {"gap of Si, eV": 1.13, "start": {"iao_charges": {"S235": 0.0, "H236": 0.15, "H237": 0.14, "Si103": -0.1}, "hirshfeld_spins": {"Si103": 0.47}, "localised orbitals over the valence edge of Si": [{"eV": 0.24, "spin": "up", "filling": 1.0, "largest_shares": {"Si103": 0.38}}, {"eV": 1.41, "spin": "down", "filling": 0.0, "largest_shares": {"Si103": 0.2, "Si87": 0.04, "Si104": 0.04, "Si76": 0.03}}]}, "top": {"iao_charges": {"S235": -0.18, "H236": 0.14, "H237": -0.08, "Si103": 0.15}, "hirshfeld_spins": {"H237": 0.29, "Si85": 0.12, "Si90": 0.07, "Si82": 0.06}, "localised orbitals over the valence edge of Si": [{"eV": 0.99, "spin": "down", "filling": 0.0, "largest_shares": {"H237": 0.25, "Si85": 0.1, "Si77": 0.06, "Si82": 0.05}}]}, "end": {"iao_charges": {"S235": -0.18, "H236": 0.14, "H237": -0.09, "Si103": 0.15}, "hirshfeld_spins": {"Si98": 0.17, "H237": 0.15, "Si90": 0.14, "Si82": 0.12}, "localised orbitals over the valence edge of Si": [{"eV": 0.07, "spin": "up", "filling": 1.0, "largest_shares": {"H237": 0.12, "Si98": 0.11, "Si82": 0.1, "Si90": 0.1}}, {"eV": 1.11, "spin": "down", "filling": 0.0, "largest_shares": {"H237": 0.15, "Si98": 0.12, "Si82": 0.11, "Si90": 0.1}}]}}, "ends_in_HSE06": {"start": [{"atom": "S235", "bonds_angstrom": {"H236": 1.334, "H237": 1.338, "Hf134": 2.73}, "bond_angles_degrees": [91.6, 95.1, 105.6]}, {"atom": "H236", "bonds_angstrom": {"S235": 1.334}}, {"atom": "H237", "bonds_angstrom": {"S235": 1.338}}, {"atom": "Si103", "bonds_angstrom": {"Si92": 2.296, "Si93": 2.316, "Si104": 2.378}, "bond_angles_degrees": [112.5, 112.6, 120.1]}], "end": [{"atom": "S235", "bonds_angstrom": {"H236": 1.338, "Si103": 2.146, "Hf134": 2.982}, "bond_angles_degrees": [104.1, 120.3, 134.0]}, {"atom": "H236", "bonds_angstrom": {"S235": 1.338}}, {"atom": "H237", "bonds_angstrom": {"Si90": 1.606}}, {"atom": "Si103", "bonds_angstrom": {"S235": 2.146, "Si93": 2.334, "Si92": 2.378, "Si104": 2.387}, "bond_angles_degrees": [88.0, 102.3, 106.5, 113.3, 113.4, 130.6]}]}, "near_atoms_in_HSE06_angstrom": {"start": {"H237": [0.83, 2.74, 2.86], "Si90": [-1.21, -1.68, -0.75], "Si93": [1.75, 1.0, -0.73], "Si85": [0.27, -0.32, -2.03], "H236": [1.75, 1.18, 3.63], "Si98": [-2.87, -0.64, 0.64], "O112": [0.46, -2.27, 1.87], "Si103": [0.85, 2.95, 0.14], "Si101": [0.01, -3.17, 0.57], "O109": [-2.5, -0.15, 2.14], "S235": [2.0, 2.12, 2.71], "O113": [3.34, -0.99, 1.88], "Si92": [-1.06, 3.84, -0.77], "Si89": [-3.81, 0.97, -0.84], "O215": [0.17, -0.67, 4.02], "Si88": [2.99, 2.34, -2.24], "O135": [-0.66, 1.9, 4.07], "O106": [4.51, 1.12, 0.95], "Si191": [-0.71, 0.47, 4.83], "Si104": [2.51, 4.61, 0.57], "O183": [3.51, 0.46, 4.31], "Si87": [0.28, 5.2, -2.15], "Si127": [-1.44, 3.24, 4.56], "O115": [2.81, 4.72, 2.16], "O209": [-0.76, 4.57, 3.87], "O205": [0.0, 0.75, 6.29], "O202": [2.13, 3.12, 5.5], "Hf134": [3.31, 4.11, 4.04], "Si162": [4.89, 1.25, 4.51], "O171": [4.94, 2.73, 3.76]}, "top, those over 0.1 Å from the start": {"H237": [0.0, 0.0, 0.0], "Si90": [-1.14, -1.62, -0.7], "H236": [1.06, 1.12, 2.55], "Si103": [1.0, 2.88, 0.39], "S235": [1.49, 2.38, 2.41], "Si92": [-0.96, 3.78, -0.6], "O183": [3.39, 0.53, 4.23], "O209": [-0.82, 4.62, 3.94], "Si162": [4.78, 1.3, 4.45], "O171": [4.85, 2.79, 3.71]}, "end, those over 0.1 Å from the start": {"H237": [-0.89, -0.25, 0.23], "Si90": [-1.1, -1.56, -0.68], "Si93": [1.84, 1.0, -0.78], "Si85": [0.39, -0.34, -2.11], "H236": [1.06, 1.11, 2.54], "Si98": [-2.95, -0.67, 0.69], "Si103": [1.02, 2.86, 0.36], "S235": [1.48, 2.37, 2.41], "Si92": [-0.94, 3.78, -0.61], "Si88": [3.09, 2.35, -2.27], "O135": [-0.77, 1.91, 4.09], "Si104": [2.6, 4.64, 0.52], "O183": [3.37, 0.53, 4.23], "O209": [-0.83, 4.61, 3.94], "Si162": [4.77, 1.29, 4.44], "O171": [4.84, 2.78, 3.7]}}, "other_routes_in_r²SCAN": ["Its top lies 0.35 eV under the given one's, and in it Si92–Si103 also breaks."], "run_times": ["r²SCAN relaxation in our DFT code (234 atoms): 97 s on 16 vCPUs (AMD EPYC).", "r²SCAN single point with a search for lower states in our DFT code, 2 runs (233 to 234 atoms): 191 to 208 s each on 16 vCPUs (AMD EPYC).", "sketches of the reaction's routes from a model of springs, 2 runs: 6 to 7 s each on 2 vCPUs (Intel Xeon).", "searches for saddles and their ends with a learned potential, and not DFT, 2 runs (236 atoms): 98 to 146 s each on one shared H100.", "r²SCAN single point in our DFT code, 17 runs (236 atoms): 77 to 290 s each on 16 vCPUs (AMD EPYC, AMD EPYC 9755, Intel Xeon, Intel Xeon 6975P-C).", "r²SCAN relaxation of a reaction's end in our DFT code, 25 runs (233 to 236 atoms): 165 to 599 s each on 16 vCPUs (AMD EPYC, AMD EPYC 9755, Intel Xeon, Intel Xeon 6975P-C).", "r²SCAN elastic band in our DFT code, 4 runs (236 atoms): 79 to 107 s each on one H100.", "r²SCAN relaxation of a reaction's end in our DFT code, 10 runs (236 atoms): 14 to 42 s each on one H100.", "r²SCAN single point with a search for lower states in our DFT code, 3 runs (236 atoms): 15 s each on one H100.", "HSE06 relaxation in our DFT code (234 atoms): 419 s on 16 vCPUs (AMD EPYC).", "HSE06 single point with a search for lower states in our DFT code, 2 runs (233 to 234 atoms): 37 to 46 s each on one H200.", "HSE06 relaxation of a reaction's end in our DFT code, 2 runs (236 atoms): 28 to 31 s each on one H100.", "HSE06 elastic band in our DFT code (236 atoms): 307 s on one H100.", "HSE06 single point with a search for lower states in our DFT code, 3 runs (236 atoms): 45 to 46 s each on one H100.", "HSE06 relaxation of a reaction's end in our DFT code (233 atoms): 24 s on one H200.", "HISS single point with a search for lower states in our DFT code, 4 runs (234 to 236 atoms): 58 to 94 s each on one H100.", "HISS single point with a search for lower states in our DFT code (233 atoms): 55 s on one H200.", "RPBE single point with a search for lower states in our DFT code, 3 runs (236 atoms): 13 to 14 s each on one H100.", "RPBE single point with a search for lower states in our DFT code, 2 runs (233 to 234 atoms): 123 to 191 s each on 16 vCPUs (AMD EPYC).", "r²SCAN+rVV10 single point with a search for lower states in our DFT code, 3 runs (236 atoms): 15 to 16 s each on one H100.", "r²SCAN+rVV10 single point with a search for lower states in our DFT code, 2 runs (233 to 234 atoms): 193 to 406 s each on 16 vCPUs (AMD EPYC, Intel Xeon).", "LC-ωPBE single point with a search for lower states in our DFT code, 3 runs (236 atoms): 99 to 107 s each on one H100.", "LC-ωPBE single point with a search for lower states in our DFT code, 2 runs (233 to 234 atoms): 92 to 103 s each on one H200.", "r²SCAN displacements of hydrogen in our DFT code, 3 runs (236 atoms): 697 to 733 s each on 16 vCPUs (AMD EPYC 9755).", "search of the reaction's routes with the learned potential PET-MAD (236 atoms): 887 s on 16 vCPUs (Intel Xeon)."]}